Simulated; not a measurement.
{"formula": "Sr2ZnRhO6", "space_group": "I4/m", "property": "Bader charges", "method": {"name": "r²SCAN, with Bader's analysis of the density", "program": "our DFT code", "known_error": "In our tests on over 100 crystals, our DFT code's and VASP's mean charges of an element differed by 0.01 e in the median, and by about 0.3 e at most, in perchlorates, where our DFT code's match a calculation with all the electrons."}, "notes": ["A Bader charge is not an oxidation state: in a salt it's usually smaller, and in an alloy it also counts how the atoms share the space.", "Our own script averages the atoms' charges, and gives any maximum of the density on a bond between two like atoms of a non-metal or metalloid to those atoms.", "The remaining notes are on the crystal's structure and ground state.", "r²SCAN can choose the wrong magnetic order, or give one to a crystal that really has none."], "caution": "The crystal's structure or ground state is in some doubt; see the notes after the results.", "structure": {"cell": {"a": 5.522, "c": 8.014}, "sites": [["Sr", "4d", 0, 0.5, 0.25], ["Zn", "2a", 0, 0, 0], ["Rh", "2b", 0, 0, 0.5], ["O", "4e", 0, 0, 0.2591], ["O", "8h", 0.2153, 0.2998, 0]], "relaxed_in": "r²SCAN", "starting_structure": "a calculated one from the Open Quantum Materials Database"}, "values": {"mean_charges_e": {"Sr": 1.64, "Zn": 1.44, "Rh": 1.97, "O": -1.11}, "mean_basin_volumes_Å3": {"Sr": 15.7, "Zn": 8.0, "Rh": 9.4, "O": 12.2}}, "ground_state": {"method": "r²SCAN", "program": "our DFT code", "energy_above_hull_meV_per_atom": 0, "magnetic_order": "antiferromagnetic"}, "notes_on_the_results": {"notes": ["The remaining notes are on the crystal's structure and ground state.", "The crystal's relaxation began in space group P-1 with 10 atoms in the primitive cell, and ended within 0.03 Å of the higher symmetry of space group I4/m.", "Without a U, the gap in r²SCAN of a compound with moments on an open d shell can be several times too narrow.", "The ground state leaves out spin–orbit coupling, which is strong on Rh, and can change or remove the moments, and with them the order and any gap."]}, "run_times": {"this_property": ["Our DFT code, r²SCAN single point with Bader charges (20 atoms, 150 k-points, spin-polarised): 25 s on 16 vCPUs (AMD EPYC)."]}}